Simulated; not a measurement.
{"property": "migration barrier of a dopant or an impurity", "host": "Ti", "host_structure": "hcp", "guest": "Si", "defect": "Si on a site of Ti, paired with a vacancy of Ti", "definition": "The highest point of the lowest path that was found on which the guest can travel without end in at least one direction, counted from the defect's lowest form (a form is a relaxed local minimum). As for diffusion in equilibrium, the path needn't pass through that form, though a guest that starts there has to get out of it first. Only paths on which the vacancy stays within 4.2 Å of the guest's site count, so the path has any way that the vacancy needs round the guest as well as their exchange. It leaves out the energy to form the vacancy.", "method": "Plane-wave PAW DFT in our DFT code, on the host's r²SCAN lattice, with the supercell fixed and all atoms free. Forms were relaxed from many starts and joined by climbing-image elastic bands, in r²SCAN at 420 eV, in 96 sites with 2×2×2 k-points. In all it took 19 relaxations and 20 bands in r²SCAN. r²SCAN's barrier is from single points on the deciding structures, at 520 eV with 4×4×3 k-points. It has no spin polarisation. There is no zero-point, thermal, spin–orbit or added dispersion term.", "known_errors": "r²SCAN missed 10 measured activation energies of solutes in Cu and Al by 0.23 eV on average (at worst 0.56 too low). No other host was checked. The search can miss a lower form or path. A second one, with other random starts and twice the effort, moved 3 of 97 barriers by over 0.1 eV. VASP, on the same structures, came within 0.02 eV of 18 r²SCAN barriers of closed-shell defects in hosts with a gap, on average, and 0.11 at worst.", "migration_barrier_eV": {"r2SCAN": 1.15}, "r2SCAN_barrier_is_for_travel": "within the (0 0 1) plane", "highest_hop_in_which_the_guest_moves": {"top_over_the_lowest_form_eV": {"r2SCAN": 1.15}, "top_over_its_own_lower_end_in_r2SCAN_as_relaxed_eV": 1.14}, "diffusion_by_thermal_vacancies": {"about": "The activation energy is the formation energy, less the binding (positive if they attract), plus the migration barrier, all in r²SCAN.", "r2SCAN_vacancy_formation_eV": 2.34, "r2SCAN_binding_of_the_lowest_pair_eV": 0.08, "r2SCAN_activation_energy_eV": 3.41}, "directions": {"about": "These are r²SCAN's as relaxed, and those by extent count from form A. Directions and planes are in the conventional cell, and stand for their equivalents, which together may span more dimensions than one path does. All but the lowest had a lighter search, and so are upper bounds.", "r2SCAN_barriers_by_extent_of_travel_eV": {"within the (0 0 1) plane": 1.16, "in all three dimensions": 1.54}}, "path": {"about": "Structures and energies here are r²SCAN's as relaxed, before the final single points, and energies count from form A. A letter stands for all of a form's copies by symmetry, and a hop may be taken either way. Up to five of the lowest forms are listed, with those on the path. Other atoms than those named may lie well off their sites.", "forms": {"A": {"r2SCAN_energy_eV": 0.0, "is": "Si on a site of Ti, with a site of Ti empty 2.9 Å from its own. Nearest to the guest are 11 Ti at 2.74 to 2.91 Å."}, "B": {"r2SCAN_energy_eV": 0.02, "is": "Si on a site of Ti, with a site of Ti empty 2.9 Å from its own. Nearest to the guest are 11 Ti at 2.75 to 3.01 Å."}, "C": {"r2SCAN_energy_eV": 0.03, "is": "Si on a site of Ti, with a site of Ti empty 4.1 Å from its own. Nearest to the guest are 12 Ti at 2.77 to 2.89 Å."}}, "hops": [{"hop": 1, "between": ["A", "B"], "largest_moves": "Ti by 2.6 Å", "r2SCAN_energies_along_it_eV": [0.0, 0.08, 0.34, 0.52, 0.33, 0.12, 0.02]}, {"hop": 2, "between": ["B", "B"], "largest_moves": "Si by 3.1 Å", "r2SCAN_energies_along_it_eV": [0.02, 0.19, 0.64, 1.03, 1.16, 1.03, 0.64, 0.19, 0.02], "is_the_highest": true}, {"hop": 3, "between": ["A", "A"], "largest_moves": "Ti by 2.5 Å", "r2SCAN_energies_along_it_eV": [0.0, 0.09, 0.29, 0.33, 0.31, 0.21, 0.07, 0.0]}], "a_sequence_of_hops_that_repeats": [1, 2, 1, 3], "at_the_highest_saddle": "Nearest to the guest are 4 Ti at 2.55 to 2.71 Å and 4 Ti at 2.94 to 2.95 Å."}, "r2SCAN_as_relaxed_by_sites_in_the_supercell_eV": {"96": 1.16}, "structures": {"about": "The cells are the host's r²SCAN ones. The atoms are those within 4.5 Å of the guest, in Å from it, as r²SCAN relaxed them. The saddle needn't lie beside the lowest form.", "space_group": "P6_3/mmc (194)", "conventional_cell_ang": [[2.935, 0.0, 0.0], [-1.468, 2.542, 0.0], [0.0, 0.0, 4.639]], "supercell_ang": [[11.742, 0.0, 0.0], [-5.871, 10.168, 0.0], [0.0, 0.0, 13.918]], "lowest_form": ["Si 0.00 0.00 0.00", "Ti 1.45 -0.84 -2.16", "Ti -1.25 -0.91 2.28", "Ti 0.16 1.54 2.28", "Ti -1.39 -0.82 -2.25", "Ti 0.02 1.61 -2.25", "Ti 1.37 -2.45 0.17", "Ti 2.81 0.03 0.16", "Ti -1.43 2.46 0.05", "Ti -2.85 0.01 0.06", "Ti -1.42 -2.53 0.01", "Ti 1.48 2.50 0.01", "Ti -2.96 1.71 -2.30", "Ti -2.92 1.69 2.38", "Ti 3.00 1.68 -2.30", "Ti 0.04 -3.44 -2.30", "Ti 3.00 1.77 2.38", "Ti -0.04 -3.49 2.38"], "highest_saddle": ["Si 0.00 0.00 0.00", "Ti -2.21 -1.27 0.00", "Ti 1.10 0.63 -2.38", "Ti 1.10 0.63 2.39", "Ti 2.35 1.35 0.00", "Ti -1.90 0.57 -2.18", "Ti -1.90 0.57 2.18", "Ti -0.46 -1.93 -2.18", "Ti -0.46 -1.93 2.18", "Ti -0.41 -3.71 0.00", "Ti -3.42 1.50 0.00", "Ti -0.48 3.07 -2.26", "Ti -0.48 3.07 2.26", "Ti 2.42 -1.96 -2.26", "Ti 2.42 -1.96 2.26", "Ti 3.88 -1.08 0.00", "Ti 1.01 3.90 0.00", "Ti 2.41 -3.69 0.00", "Ti -2.00 3.93 0.00"]}, "warnings_in_any_run_including_those_set_aside": {"cutoff_below_recommended": "The cutoff of 420 eV is below the recommended 500 eV.", "neb_end_point": "The last end point is at least 0.016 eV higher than another geometry on the same side of the energy maximum, so the barrier from this end point is underestimated."}, "run_times": ["a stretch of the search, which is many r²SCAN relaxations and elastic bands, in our DFT code, 4 runs (95 atoms): 4,113 to 7,377 s each on 16 vCPUs (AMD EPYC).", "r²SCAN single point, at the higher cutoff and on the finer mesh, in our DFT code, 3 runs (95 atoms): 243 to 289 s each on 16 vCPUs (AMD EPYC).", "r²SCAN relaxation and single point of a cell without the pair, in our DFT code, 3 runs (95 to 96 atoms): 343 to 453 s each on 16 vCPUs (AMD EPYC)."]}